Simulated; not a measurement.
{"film": "amorphous Si₂N₂O", "guest": "Cr", "method": "Plane-wave PAW DFT in our DFT code, at Γ, in fixed periodic cells with one added atom of the guest. Many starts were proposed by a learned potential, and r²SCAN found every structure here, with a cutoff of 330 eV, coarse grids and a held total spin. Energies are single points at those structures, with a free spin and the program's search for lower electronic states, in r²SCAN, r²SCAN+rVV10 and PBEsol at 570 eV, and in HSE06 and DD-PBE0 at 510 eV. (The cutoffs are smooth, and the program's warnings quote their upper ends, 10% higher.) Another method may prefer another site, spin or path than r²SCAN's. DD-PBE0 is PBE0 with 1/ε∞ of exact exchange, here 0.3. A full shell with a wide gap was tested for a magnetic state only in r²SCAN. There is no spin–orbit coupling, and no thermal or zero-point term. A cell's highest filled and lowest empty Kohn–Sham levels are given where they lie at the guest, shifted for its images, which can put them outside the gap.", "cells": "The film is modelled by 6 periodic cells, with no surface, which were chosen from 32 for a low energy, a wide gap and few dangling bonds. First the learned potential PET-MAD-S 1.6 quenched 1 from the melt at a median rate of about 60 K/ps, with springs to keep hot anions from pairing; learned NEP potentials quenched 5 from the melt at a median rate of about 4 K/ps and a chosen density, with springs against gas molecules, and the learned PET-MAD-S 1.6 annealed those. r²SCAN, in an earlier build of our DFT code, then aged each by keeping whichever of over 100 local disturbances lowered it, and r²SCAN+rVV10 relaxed it to zero stress. This record uses 3 of them.", "check_against_measurements": "We found no measured energy of solution or charge level to check these against. Ten ions' bonds in silica, two silicate glasses and As₂Se₃ were a mean of 3.7% from those in X-ray absorption, and mostly too long, which missed our mark of 3%. The measured ions have compensating charges nearby, which these lack, and six are in a glass of another composition.", "known_errors": "Cells scatter by a median 0.14 eV, and in 10 trials another seed's first search moved the stablest energy by a mean of 0.15 eV (each about 6% of a typical one), and at worst by 0.65 eV. In cells four times as large, 9 energies at charge +1 moved by a mean of 0.02 eV (about 1%), 16 at +2 by 0.10 eV (2%), and 10 at higher charges by 0.25 eV (5%), and at worst by 0.53 eV. About a tenth of charged sites have a potential that is centred away from the guest, and can be further off. VASP's r²SCAN, at the same structures, differed from 21 energies of solution by a mean of 0.04 eV (1.5%). A search twice as hard found a site over 0.1 eV lower for 16 of 81 charges, and ended that much higher for 3. Real films have rarer and deeper sites, and other defects, than a few small cells do, and their density may differ.", "film_alone": {"atoms_in_a_cell": {"N": 44, "O": 22, "Si": 44}, "density_g_per_cm3": 2.84, "r²SCAN_permittivity_at_Γ_as_a_median_of_three_cells": {"static": 6.3, "optical": 3.3}, "gap_at_Γ_eV": {"r²SCAN": 3.74, "r²SCAN+rVV10": 3.68, "PBEsol": 3.19, "HSE06": 4.68, "DD-PBE0": 5.89}, "flaws_summed_over_these_cells": {"O with 3 bonds": 1, "Si with 5 bonds": 1, "N with 4 bonds": 1, "N with 2 bonds": 1}}, "definitions": "An energy of solution is that of moving one atom from its own crystal (antiferromagnetic bcc Cr, relaxed in each semilocal method on a dense mesh), or from the vacuum, to the lowest site found in a cell. Any electrons go to or from the middle of that method's gap. A real contact sets another Fermi level, and each eV higher adds the charge × 1 eV, so a negative energy needn't mean that the metal dissolves. A charge is the whole cell's, and needn't be the guest's oxidation state. Its images are corrected by Kumagai and Oba's scheme. Charges from 0 to +3 were tried. A learned potential relaxed over 100 starts in a cell, in its voids and its bonds, and at each charge r²SCAN relaxed the lowest few and some others. In cell 2 r²SCAN also started from low sites found there for V. The guest replaces no atom, so a slow reaction with the film could end lower. A charge has values only if r²SCAN leaves no loose electron, hole or spin in the film in at least half of the cells, though the film's own bonds may take up or give a pair of electrons. A level under 0 or over the gap lies in a band. Two of the film's atoms count as bonded up to 0.33 Å over their covalent radii's sum, unless both are Si, Ge, B or P and they share two or more N, O or C neighbours. A bond is listed as broken or made only if their distance also changes by over 0.5 Å, and a metal's contacts with metals, Si or Ge aren't listed.", "stablest_charge_at_mid-gap": {"r²SCAN": "0", "r²SCAN+rVV10": "0", "PBEsol": "0", "HSE06": "0", "DD-PBE0": "0"}, "its_mean_energy_of_solution_eV": {"from_its_crystal": {"r²SCAN": 0.82, "r²SCAN+rVV10": 0.73, "PBEsol": 1.66}, "from_the_free_atom": {"r²SCAN": -2.67, "r²SCAN+rVV10": -3.02, "PBEsol": -3.09, "HSE06": -2.29, "DD-PBE0": -2.28}}, "references'_moments_μB": {"the_free_atom": 6.0, "an_atom_of_its_crystal": {"r²SCAN": 2.4, "r²SCAN+rVV10": 2.4, "PBEsol": 0.0}}, "mean_charge_levels_over_the_valence_edge_eV": {"r²SCAN": {"+3/+2": -1.0, "+2/+1": 1.03, "+1/0": 1.31}, "r²SCAN+rVV10": {"+3/+2": -1.01, "+2/+1": 1.05, "+1/0": 1.31}, "PBEsol": {"+3/+2": -0.79, "+2/+1": 0.81, "+1/0": 1.15}, "HSE06": {"+3/+2": -0.67, "+2/0": 1.88}, "DD-PBE0": {"+3/+2": -0.12, "+2/0": 2.54}}, "methods_agree_on": {"the_stablest_charge": true, "the_sign_from_its_crystal": true, "the_sign_from_the_free_atom": true}, "by_charge": {"0": {"mean_from_its_crystal_eV": {"r²SCAN": 0.82, "r²SCAN+rVV10": 0.73, "PBEsol": 1.66}, "mean_from_the_free_atom_eV": {"r²SCAN": -2.67, "r²SCAN+rVV10": -3.02, "PBEsol": -3.09, "HSE06": -2.29, "DD-PBE0": -2.28}, "r²SCAN_lowest_sites": {"cell 1": {"from_its_crystal_eV": 1.65, "film's_bonds_changed": {"broken": {"Si–O": 1}}, "neighbours_Å": "O 1.92, N 2.06, Si 2.36, O 2.39", "guest's_Bader_charge_e": 1.13, "cell's_moment_μB": 4.0, "guest's_Hirshfeld_moment_μB": 3.77, "highest_filled_level": {"over_the_film's_valence_edge_eV": 1.84, "share_on_the_guest": 0.75}, "atoms_within_3.6_Å_of_the_guest_xyz": "O 1.52 1.13 0.29; N -2.03 -0.29 -0.19; Si -1.82 1.49 -0.23; O 0.24 -2.22 0.85; Si 1.01 2.24 1.31; O -0.35 1.81 2.15; N -1.02 -2.36 -1.61; Si -2.25 -1.11 -1.72; Si -0.98 -3.05 0.05; N -1.62 -0.18 -2.97; O 1.01 2.48 -2.14; Si -3.28 -1.28 0.43; O 1.70 -1.94 -2.50"}, "cell 2": {"from_its_crystal_eV": 0.08, "film's_bonds_changed": {"broken": {"Si–N": 1, "Si–O": 3}, "made": {"Si–N": 1, "Si–Si": 1}}, "neighbours_Å": "O 1.92, O 1.97, N 2.01", "cell's_moment_μB": 4.0, "guest's_Hirshfeld_moment_μB": 3.69, "highest_filled_level": {"over_the_film's_valence_edge_eV": 1.44, "share_on_the_guest": 0.79}, "lowest_empty_level": {"over_the_film's_valence_edge_eV": 3.6, "share_on_the_guest": 0.6}, "atoms_within_3.6_Å_of_the_guest_xyz": "O -0.11 -0.66 1.80; O -0.02 0.52 -1.90; N 1.94 -0.51 -0.17; N -2.68 0.82 -0.74; Si 0.56 -0.53 -2.92; Si 2.73 0.33 -1.35; O 0.85 -2.00 -2.27; Si -0.38 -2.05 2.51; Si 3.06 -0.97 1.03; N -1.14 3.27 0.05; N 2.41 2.04 -1.42; Si -3.46 -0.08 0.57; N -2.83 -0.62 2.06"}, "cell 3": {"from_its_crystal_eV": 0.71, "film's_bonds_changed": {"broken": {"Si–N": 4, "Si–O": 2}, "made": {"Si–N": 2, "Si–O": 2, "Si–Si": 1}}, "neighbours_Å": "N 1.92, N 1.95, N 2.00, N 2.33, Si 2.67", "cell's_moment_μB": 4.0, "guest's_Hirshfeld_moment_μB": 3.23, "highest_filled_level": {"over_the_film's_valence_edge_eV": 0.78, "share_on_the_guest": 0.55}, "lowest_empty_level": {"over_the_film's_valence_edge_eV": 2.39, "share_on_the_guest": 0.29}, "atoms_within_3.6_Å_of_the_guest_xyz": "N 0.27 1.38 1.31; N 0.45 -1.89 0.20; N -1.87 0.37 -0.59; N 2.31 0.00 0.34; Si -0.12 -0.68 -2.58; Si 1.88 1.18 1.66; Si 2.03 -1.76 0.77; Si -1.58 1.05 -2.07; N 1.47 0.08 -2.54; Si 2.56 0.67 -1.34; O -0.59 2.35 -1.88; Si -0.13 -2.95 -0.95; N -1.11 -2.11 -2.08; Si -3.01 0.93 0.47; Si -0.71 2.59 1.87; N 2.06 2.34 -1.13; N -2.36 2.32 1.41"}}}, "+1": {"mean_from_its_crystal_eV": {"r²SCAN": 1.37, "r²SCAN+rVV10": 1.25, "PBEsol": 2.1}, "mean_from_the_free_atom_eV": {"r²SCAN": -2.11, "r²SCAN+rVV10": -2.49, "PBEsol": -2.64, "HSE06": -1.81, "DD-PBE0": -1.83}, "r²SCAN_lowest_sites": {"cell 1": {"from_its_crystal_eV": 1.72, "charge_correction_in_that_eV": 0.3, "film's_bonds_changed": "none", "neighbours_Å": "O 2.20, O 2.21, O 2.49", "guest's_Bader_charge_e": 0.94, "cell's_moment_μB": 5.0, "guest's_Hirshfeld_moment_μB": 4.55, "highest_filled_level": {"over_the_film's_valence_edge_eV": 1.84, "share_on_the_guest": 0.83}, "atoms_within_3.6_Å_of_the_guest_xyz": "O -0.34 2.17 0.07; O 0.29 -2.18 -0.26; O 1.79 0.45 -1.66; O -1.50 1.11 2.18; N -2.95 -0.49 -0.75; Si -1.18 -2.87 -0.69; N 1.90 2.26 1.53; Si 0.41 3.07 1.28; N 3.30 -0.02 0.77; Si 3.25 0.63 -0.83; Si -1.30 3.03 -0.99; N -1.50 -2.22 -2.29; N -2.26 1.96 -1.92; Si 1.60 -3.20 -0.03"}, "cell 2": {"from_its_crystal_eV": 0.75, "charge_correction_in_that_eV": 0.3, "film's_bonds_changed": {"broken": {"Si–N": 1, "Si–O": 2}, "made": {"Si–Si": 1}}, "neighbours_Å": "O 1.80, O 1.84, N 1.90", "cell's_moment_μB": 3.0, "guest's_Hirshfeld_moment_μB": 2.85, "highest_filled_level": {"over_the_film's_valence_edge_eV": -0.45, "share_on_the_guest": 0.42}, "lowest_empty_level": {"over_the_film's_valence_edge_eV": 0.9, "share_on_the_guest": 0.71}, "atoms_within_3.6_Å_of_the_guest_xyz": "O -0.28 -0.92 1.52; O -0.18 0.19 -1.82; N 1.83 -0.42 -0.24; Si 2.55 0.29 -1.60; N -2.87 0.64 -0.79; Si 0.42 -0.83 -2.94; O 0.50 -2.29 -2.20; Si 2.89 -1.07 0.94; N -1.28 3.05 0.01; Si -0.56 -2.28 2.43; N 2.29 2.07 -1.51; O 2.55 -0.29 2.31"}, "cell 3": {"from_its_crystal_eV": 1.66, "charge_correction_in_that_eV": 0.23, "film's_bonds_changed": {"broken": {"Si–N": 4, "Si–O": 2}, "made": {"Si–N": 2, "Si–O": 2, "Si–Si": 1}}, "neighbours_Å": "N 1.85, N 1.90, N 1.92, N 2.33, Si 2.94", "cell's_moment_μB": 3.0, "guest's_Hirshfeld_moment_μB": 2.72, "highest_filled_level": {"over_the_film's_valence_edge_eV": -0.76, "share_on_the_guest": 0.49}, "lowest_empty_level": {"over_the_film's_valence_edge_eV": 0.66, "share_on_the_guest": 0.58}, "atoms_within_3.6_Å_of_the_guest_xyz": "N 0.27 1.30 1.29; N 0.45 -1.84 0.14; N -1.76 0.40 -0.65; N 2.31 -0.02 0.29; Si 1.92 1.15 1.62; Si 2.06 -1.78 0.72; Si -1.56 1.06 -2.19; N 1.39 0.07 -2.57; Si -0.15 -0.69 -2.86; Si 2.55 0.65 -1.41; Si -0.11 -2.93 -1.02; Si -2.99 0.90 0.39; O -0.57 2.35 -2.01; N -1.06 -2.07 -2.18; Si -0.70 2.57 1.80; N 2.05 2.32 -1.18; N -2.34 2.29 1.32"}}}, "+2": {"mean_from_its_crystal_eV": {"r²SCAN": 2.21, "r²SCAN+rVV10": 2.05, "PBEsol": 2.89}, "mean_from_the_free_atom_eV": {"r²SCAN": -1.28, "r²SCAN+rVV10": -1.7, "PBEsol": -1.85, "HSE06": -1.37, "DD-PBE0": -1.48}, "r²SCAN_lowest_sites": {"cell 1": {"from_its_crystal_eV": 2.7, "charge_correction_in_that_eV": 1.16, "film's_bonds_changed": "none", "neighbours_Å": "O 2.05, N 2.08, N 2.17, O 2.27", "guest's_Bader_charge_e": 1.42, "cell's_moment_μB": 4.0, "guest's_Hirshfeld_moment_μB": 3.72, "highest_filled_level": {"over_the_film's_valence_edge_eV": -0.23, "share_on_the_guest": 0.78}, "lowest_empty_level": {"over_the_film's_valence_edge_eV": 1.23, "share_on_the_guest": 0.71}, "atoms_within_3.6_Å_of_the_guest_xyz": "O -0.14 1.94 0.64; N -2.01 0.33 0.45; N -1.05 -1.68 -0.89; O 0.19 -1.69 1.50; O 1.57 -1.29 -1.74; Si -2.39 -0.50 -1.11; Si -1.08 -2.51 0.76; Si -1.90 2.06 0.50; N -1.61 0.42 -2.30; Si 0.18 -1.98 -2.31; Si 0.53 2.81 1.92; Si -3.32 -0.65 1.13; O 0.97 3.12 -1.46"}, "cell 2": {"from_its_crystal_eV": 1.51, "charge_correction_in_that_eV": 1.05, "film's_bonds_changed": {"broken": {"Si–O": 1}}, "neighbours_Å": "O 1.94, O 2.10, N 2.24, N 2.61", "guest's_Bader_charge_e": 1.43, "cell's_moment_μB": 4.0, "guest's_Hirshfeld_moment_μB": 3.74, "highest_filled_level": {"over_the_film's_valence_edge_eV": -0.82, "share_on_the_guest": 0.77}, "lowest_empty_level": {"over_the_film's_valence_edge_eV": 1.44, "share_on_the_guest": 0.74}, "atoms_within_3.6_Å_of_the_guest_xyz": "O 1.06 0.43 -1.57; O 1.38 -0.95 1.27; N -1.90 0.92 -0.76; N -1.72 -0.40 1.92; Si -2.79 0.09 0.58; N -2.61 -1.53 0.01; Si -1.80 2.62 -0.38; Si 1.52 -0.53 -2.77; N -0.54 -2.88 1.34; O 1.54 -2.01 -2.05; Si 0.58 -2.07 2.45; Si -2.09 -2.17 1.46; N -0.31 3.37 0.09; Si 3.12 -0.92 1.22; Si -2.44 0.65 -2.45"}, "cell 3": {"from_its_crystal_eV": 2.42, "charge_correction_in_that_eV": 1.05, "film's_bonds_changed": {"broken": {"Si–N": 2}, "made": {"Si–N": 2}}, "neighbours_Å": "N 1.99, N 2.16, N 2.27", "guest's_Bader_charge_e": 1.34, "cell's_moment_μB": 4.0, "guest's_Hirshfeld_moment_μB": 3.67, "highest_filled_level": {"over_the_film's_valence_edge_eV": -1.37, "share_on_the_guest": 0.47}, "lowest_empty_level": {"over_the_film's_valence_edge_eV": 0.52, "share_on_the_guest": 0.69}, "atoms_within_3.6_Å_of_the_guest_xyz": "N 0.76 1.77 -0.51; N -0.90 0.71 1.83; N 0.89 -1.03 -1.82; N -2.75 0.21 -0.36; N 0.44 -1.74 2.20; Si -2.57 0.62 1.35; Si 2.42 1.73 -0.21; Si 2.60 -1.04 -1.16; Si -0.19 -0.38 3.06; Si -0.12 3.13 -0.03; O 2.59 1.18 1.37; N -1.08 1.11 -2.76; Si -2.36 1.47 -1.53; N 2.71 -1.56 0.54; Si 0.26 0.03 -3.18; Si 1.51 -2.70 1.21; N -1.77 2.87 -0.56; N 3.05 0.63 -1.47; O 1.14 -3.34 -0.22; Si -0.26 2.12 2.82"}}}, "+3": {"mean_from_its_crystal_eV": {"r²SCAN": 5.08, "r²SCAN+rVV10": 4.89, "PBEsol": 5.28}, "mean_from_the_free_atom_eV": {"r²SCAN": 1.59, "r²SCAN+rVV10": 1.15, "PBEsol": 0.53, "HSE06": 1.64, "DD-PBE0": 1.59}, "r²SCAN_lowest_sites": {"cell 1": {"from_its_crystal_eV": 5.12, "charge_correction_in_that_eV": 2.45, "film's_bonds_changed": {"broken": {"Si–O": 1}, "made": {"Si–O": 1}}, "neighbours_Å": "O 1.83, O 1.97, N 2.06, N 2.14", "guest's_Bader_charge_e": 1.78, "cell's_moment_μB": 3.0, "guest's_Hirshfeld_moment_μB": 2.84, "lowest_empty_level": {"over_the_film's_valence_edge_eV": -0.65, "share_on_the_guest": 0.71}, "atoms_within_3.6_Å_of_the_guest_xyz": "O 0.84 1.58 0.40; O 0.07 -1.50 1.28; N -1.97 0.51 0.34; N -1.11 -1.51 -1.03; O 1.50 -1.12 -1.91; Si -2.42 -0.31 -1.25; Si -1.20 -2.43 0.58; N -1.64 0.58 -2.46; Si 0.12 -1.81 -2.51; Si -2.21 2.24 0.50; Si 0.65 2.78 1.48; O -0.96 2.48 1.87; Si 0.86 -2.12 2.70; Si -3.37 -0.52 0.97"}, "cell 2": {"from_its_crystal_eV": 4.48, "charge_correction_in_that_eV": 2.47, "film's_bonds_changed": "none", "neighbours_Å": "N 2.02, N 2.03, N 2.07, N 2.08, O 2.10, N 2.25", "guest's_Bader_charge_e": 1.64, "cell's_moment_μB": 3.0, "guest's_Hirshfeld_moment_μB": 2.73, "lowest_empty_level": {"over_the_film's_valence_edge_eV": 0.05, "share_on_the_guest": 0.67}, "atoms_within_3.6_Å_of_the_guest_xyz": "N -0.52 -1.82 0.73; N 1.52 -0.28 1.32; N -1.28 1.15 -1.15; N 0.73 1.95 0.17; O 0.13 -0.91 -1.89; N -0.75 1.20 1.75; Si 1.08 1.43 1.75; Si -0.33 0.62 -2.47; Si -1.19 2.29 0.40; Si 0.54 -1.51 2.17; Si -2.36 -1.66 0.66; O -3.09 -0.35 0.10; N 1.21 1.46 -2.49; Si 1.46 2.58 -1.23; Si -3.00 1.01 -0.83; Si 3.26 -0.41 0.72; N -0.63 -0.92 3.31; Si -0.81 -3.40 0.00; O 3.50 0.75 -0.39"}, "cell 3": {"from_its_crystal_eV": 5.63, "charge_correction_in_that_eV": 2.6, "film's_bonds_changed": "none", "neighbours_Å": "N 1.83, O 2.04, N 2.07, N 2.12, O 2.17", "guest's_Bader_charge_e": 1.63, "cell's_moment_μB": 3.0, "guest's_Hirshfeld_moment_μB": 2.79, "highest_filled_level": {"over_the_film's_valence_edge_eV": -2.69, "share_on_the_guest": 0.54}, "lowest_empty_level": {"over_the_film's_valence_edge_eV": -1.25, "share_on_the_guest": 0.64}, "atoms_within_3.6_Å_of_the_guest_xyz": "N -0.52 1.76 -0.01; O 0.66 0.15 1.92; N 0.10 0.26 -2.05; N 2.04 -0.58 -0.16; O -1.14 -1.34 1.26; Si 1.75 -0.48 -1.84; Si -0.55 1.95 -1.71; Si -0.83 -0.28 2.54; Si 2.23 -0.33 1.63; O -1.74 1.02 2.24; Si -1.62 2.32 1.20; N 0.59 -3.11 -0.13; Si 2.16 -2.44 0.14; O 1.61 -2.09 -2.18; N -0.97 -2.32 -2.33; Si -0.53 -0.92 -3.26"}}}}, "doubts": ["Some of these results are doubtful; see the notes after them."], "notes_on_the_results": {"doubts": ["No lower charge than the stablest was tried.", "At charge 0 in cell 2, the guest binds to or undoes a flaw of the cell's own (O with 3 bonds, Si with 5 bonds), which may hold some of the charge, and may be rarer in a real film.", "At charge 0 in cell 2, the film ends 0.26 eV lower in r²SCAN once the guest is taken out again, and that gain isn't counted.", "At charge 0 in cell 3, the guest binds to or undoes a flaw of the cell's own (N with 2 bonds), which may hold some of the charge, and may be rarer in a real film.", "At charge 0, the cells' sites rank quite differently in PBEsol than in r²SCAN, so the mean there is probably too high, and its levels unsure.", "At charge +1 in cell 2, the guest binds to or undoes a flaw of the cell's own (Si with 5 bonds), which may hold some of the charge, and may be rarer in a real film.", "At charge +1 in cell 2, a site that was lower only by the film's own settling was passed over.", "At charge +1 in cell 3, the guest binds to or undoes a flaw of the cell's own (N with 2 bonds), which may hold some of the charge, and may be rarer in a real film.", "At charge +1, the cells' sites rank quite differently in PBEsol than in r²SCAN, so the mean there is probably too high, and its levels unsure.", "At charge +2 in cell 2, the guest binds to or undoes a flaw of the cell's own (Si with 5 bonds), which may hold some of the charge, and may be rarer in a real film.", "At charge +2 in cell 3, the guest binds to or undoes a flaw of the cell's own (N with 2 bonds), which may hold some of the charge, and may be rarer in a real film.", "At charge +2, the cells' sites rank quite differently in PBEsol than in r²SCAN, so the mean there is probably too high, and its levels unsure.", "At charge +3 in cell 3, the guest binds to or undoes a flaw of the cell's own (N with 2 bonds), which may hold some of the charge, and may be rarer in a real film."]}, "run_times": ["the guest's starting places, by geometry alone, 3 runs: 9 to 14 s each on 4 vCPUs (AMD EPYC 9755).", "relaxations with a learned potential, and not DFT, 24 runs (111 atoms): 3 to 23 s each on one shared H100.", "relaxations at each charge, in r²SCAN at the searches' cutoff, in our DFT code, 3 runs (111 atoms): 218 to 227 s each on one H100.", "single points in r²SCAN, then r²SCAN+rVV10, then PBEsol, with the search for lower states, in our DFT code, 15 runs (110 to 111 atoms): 54 to 272 s each on 8 vCPUs (AMD EPYC, AMD EPYC 9755).", "single points in HSE06, then DD-PBE0, with the search for lower states, in our DFT code, 3 runs (110 atoms): 12 to 15 s each on one H200.", "relaxations of the film with the guest taken out, in r²SCAN at the searches' cutoff, in our DFT code, 5 runs (110 atoms): 108 to 467 s each on 4 vCPUs (AMD EPYC 9755).", "single points in r²SCAN, with the search for lower states, in our DFT code, 4 runs (110 atoms): 43 to 1,214 s each on 8 vCPUs (AMD EPYC 9755).", "single points in HSE06, then DD-PBE0, with the search for lower states, in our DFT code, 12 runs (111 atoms): 25 to 38 s each on one H100.", "relaxations at each charge, in r²SCAN at the searches' cutoff, in our DFT code, 6 runs (111 atoms): 164 to 1,079 s each on 4 vCPUs (AMD EPYC 9755).", "the free atom in r²SCAN, in our DFT code (1 atoms): 26 s on 8 vCPUs (AMD EPYC).", "the free atom in r²SCAN+rVV10, in our DFT code (1 atoms): 35 s on 8 vCPUs (AMD EPYC).", "the free atom in PBEsol, in our DFT code (1 atoms): 19 s on 8 vCPUs (AMD EPYC).", "the free atom in HSE06, in our DFT code (1 atoms): 29 s on 8 vCPUs (AMD EPYC).", "the free atom in DD-PBE0, in our DFT code (1 atoms): 37 s on 8 vCPUs (AMD EPYC 9755).", "the guest's own crystal, relaxed in r²SCAN, in our DFT code (2 atoms): 11 s on 8 vCPUs (AMD EPYC).", "the guest's own crystal, relaxed in r²SCAN+rVV10, in our DFT code (2 atoms): 11 s on 8 vCPUs (AMD EPYC).", "the guest's own crystal, relaxed in PBEsol, in our DFT code (2 atoms): 16 s on 8 vCPUs (AMD EPYC)."]}